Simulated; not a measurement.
{"formula": "Ca6PN2Br3", "space_group": "C2/m", "property": "band gap", "method": {"name": "HSE06, without phonons or spin–orbit coupling, but for the values that name the coupling", "program": "dft", "known_error": "In our tests on 150 semiconductors to which it gave 1 to 4 eV, HSE06 missed the measured gap by 0.3 eV on average, and was up to about 1 eV too narrow in ionic ones."}, "notes": ["Coordinates of k are in the reciprocal axes of the conventional cell."], "values": {"band_gap_eV": 3.02, "gap_type": "direct", "valence_top_at": "zone-boundary point k = (0, 1, 0)", "conduction_bottom_at": "zone-boundary point k = (0, 1, 0)", "least_direct_gap_eV": 3.02, "band_gap_with_spin_orbit_eV": 3.02}, "structure": {"cell": {"a": 6.699, "b": 11.599, "c": 7.307, "beta": 107.82}, "sites": [["Ca", "4i", 0.3044, 0, 0.8164], ["Ca", "8j", 0.2443, 0.1829, 0.1841], ["P", "2a", 0, 0, 0], ["N", "4g", 0, 0.3334, 0], ["Br", "2d", 0, 0.5, 0.5], ["Br", "4h", 0, 0.164, 0.5]], "relaxed_in": "r²SCAN", "starting_structure": "a calculated one from the Alexandria database"}, "ground_state": {"method": "r²SCAN", "program": "dft", "energy_above_hull_meV_per_atom": 31, "band_gap_eV": 2.42, "magnetic_order": "none"}, "notes_on_the_results": {"notes": ["The conduction bands are as low at the zone-boundary point k = (0.5, 0.5, −0.5), to within 0.01 eV.", "Spin–orbit coupling doesn't change the gap in r²SCAN on this structure, and so is taken not to change HSE06's."]}, "run_times": {"this_property": ["HSE06 single point with band energies (12 atoms, 36 k-points, bands at 4 k-points): 18 s on 16 vCPUs (Intel Xeon).", "r²SCAN+SOC single point with band energies (12 atoms, 32 k-points, with a search for the band edges over many further k-points): 17 s on 16 vCPUs (Intel Xeon).", "Together these used 9.3 vCPU-minutes.", "Of these, the runs added for a study of the band edges with spin–orbit coupling (methods run: r²SCAN+SOC) used 4.5 vCPU-minutes.", "A calculation may also rest on runs that weren't added for it."]}}